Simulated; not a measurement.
{"formula": "SnTe", "space_group": "Pm-3m", "property": "orbital make-up of the electronic states", "method": {"name": "r²SCAN+rVV10, with Löwdin's projections of the states", "program": "our DFT code", "known_error": "In our tests on 61 crystals, our DFT code and VASP agreed within 0.05 eV on a centre and 1 point on a share nine times in ten, but another choice of orbitals often changes a share by 10 to 60% of itself, and typically moves a centre by 0.1 eV, or by 0.3 for an early metal's d and 0.7 for a metal's p."}, "notes": ["Our DFT code projects the states on free atoms' orbitals, made orthogonal by Löwdin's method, and our own script averages over energy, so counts and shares are approximate.", "A shell's centre is the mean energy of the middle 80% of its filled states, over all its element's atoms, and its marks are the means around their 10% and 90% points. Its count includes its share of the bonds, so a formally empty shell has one too.", "Energies are from the Fermi level, and states are counted down to −17 eV. A shell may have gaps between its marks, so its centre is a mean and needn't be a level. Weight in a distant band can pull a mark far out, and the centre too.", "Densities of states are of both spins, and are converged to about 5%, except beside narrow peaks and in dips. Those at the Fermi level are averaged over about 0.1 eV, so beside a steep edge they take in its tail.", "The rest of the states lies in shells that aren't named, such as most elements' outer s, or in no orbital, as between the atoms.", "These states are calculated without spin–orbit coupling, which would split Sn 5p and Te 5p.", "The remaining notes are on the crystal's structure and ground state.", "A real form can lie above another if it is made at high pressure or temperature. DFT can also misrank two forms, as r²SCAN puts rutile above anatase, and hcp Co above bcc."], "values": {"filled_shells": {"Sn 5s": {"electrons_per_atom": 1.9, "centre_eV": -6.28, "lower_mark_eV": -8.9, "upper_mark_eV": -1.7}, "Sn 5p": {"electrons_per_atom": 1.9, "centre_eV": null, "lower_mark_eV": null, "upper_mark_eV": -0.6}, "Te 5s": {"electrons_per_atom": 1.9, "centre_eV": -10.93, "lower_mark_eV": -12.2, "upper_mark_eV": -6.2}, "Te 5p": {"electrons_per_atom": 4.2, "centre_eV": -2.51, "lower_mark_eV": -6.1, "upper_mark_eV": -0.4}}, "states_at_the_fermi_level_per_eV_per_atom": 0.7, "mean_states_per_eV_per_atom_in_ranges_from_the_fermi_level": {"−1.5 to 0 eV": 0.68, "−0.3 to 0 eV": 0.72, "0 to 0.3 eV": 0.52, "0 to 1.5 eV": 0.34}, "shares_at_the_fermi_level_percent": {"Te 5p": 63, "Sn 5p": 22, "Sn 5s": 12, "Te 5s": 1, "the rest": 2}, "states_at_the_fermi_level_per_eV_per_atom_of_its_element": {"Sn 5s": 0.16, "Sn 5p": 0.31, "Te 5s": 0.013, "Te 5p": 0.88}}, "structure": {"cell": {"a": 3.855}, "sites": [["Sn", "1a", 0, 0, 0], ["Te", "1b", 0.5, 0.5, 0.5]], "relaxed_in": "r²SCAN+rVV10", "starting_structure": "a calculated one from the Materials Project"}, "ground_state": {"method": "r²SCAN+rVV10", "program": "our DFT code", "energy_above_hull_meV_per_atom": 286, "magnetic_order": "none"}, "notes_on_the_results": {"notes": ["Part of Sn 5p lies far down, among the s bands, which pull its lower mark down to −10.7 eV, and can pull its centre too, which comes out at −3.63 eV, so neither is given as a value.", "Within 1.5 eV of the Fermi level the density of states, per eV and atom and averaged over about 0.1 eV, is highest (0.76) at −0.40 eV. Within 1.5 eV of the Fermi level it is lowest (0.22) at +0.60 eV.", "The remaining notes are on the crystal's structure and ground state.", "The crystal lies 286 meV per atom above another structure of this formula, a measured one (COD 4031692) in space group Fm-3m."]}, "run_times": {"this_property": ["Our DFT code, r²SCAN+rVV10 single point with density of states (2 atoms, 9×9×9 k-mesh, 17×17×17 k-mesh for the density of states): 4 s on 4 vCPUs (AMD EPYC)."]}}